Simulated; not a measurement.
{"formula": "RbHg2UCl6", "space_group": "P-3m1", "property": "electric field gradients and quadrupole couplings", "method": {"name": "r²SCAN+rVV10", "program": "dft", "known_error": "These runs use the DFT code's usual PAW data, as the ground state did."}, "notes": ["The gradients are for atoms at rest. Vzz is the tensor's principal value of largest size. A coupling is the size of eQVzz/h, for the isotope's tabulated quadrupole moment Q (Stone, IAEA, INDC(NDS)-0833, 2021).", "Spin–orbit coupling is left out, which can move the gradients at and beside Hg and U. In our tests it moved some heavy elements' by next to nothing, and Bi's in Bi₂Se₃ by over half.", "We haven't compared a gradient at Hg with measurement, so the known error doesn't cover it.", "The gradients are those of the magnetic state, whose order, uneven filling of the orbitals or slight distortion can give a site a gradient or an asymmetry that the structure's symmetry forbids. Where it makes a site's atoms differ, the largest is given. An NQR line leaves out the hyperfine field of that order, which would split it.", "The remaining notes are on the crystal's structure and ground state.", "A partly filled 5f shell has several states in r²SCAN, and a calculation can end in one that is up to 0.1 eV per atom above the lowest, with another gap and another ranking of the magnetic orders. In our tests against measurement, r²SCAN bound uranium's fluorides and chlorides too strongly, by 0.06 to 0.24 eV per atom, and most at its highest valences.", "The ground state's moments on uranium are the spins alone, without the orbital moments that spin–orbit coupling brings. The real moments on uranium, and their order, may be quite different, or they may vanish.", "r²SCAN puts the filled 5f levels of uranium too high and the empty ones too low, so the real gap may be much wider than r²SCAN's, as it was by 1.5 to 2 eV in our tests of three dioxides.", "With spin–orbit coupling a gap in r²SCAN+rVV10 is usually too narrow, so it needn't be nearer the real one than the gap without.", "r²SCAN+rVV10 can choose the wrong magnetic order, or give one to a crystal that really has none."], "caution": "The crystal's structure or ground state is in some doubt; see the notes after the results.", "structure": {"cell": {"a": 6.963, "c": 8.207}, "sites": [["Rb", "1a", 0, 0, 0], ["Hg", "2d", "1/3", "2/3", 0.0934], ["U", "1b", 0, 0, 0.5], ["Cl", "6i", 0.1681, 0.8319, 0.6838]], "relaxed_in": "r²SCAN+rVV10", "starting_structure": "a calculated one from the Alexandria database"}, "values": {"sites": {"Rb": {"Vzz_1e21_V_per_m2": -4.8, "asymmetry": 0.0, "isotope": "87Rb", "quadrupole_coupling_size_MHz": 15.5, "highest_NQR_line_MHz": 7.75}, "Hg": {"Vzz_1e21_V_per_m2": -2.17, "asymmetry": 0.0, "Vzz_axis": "along c", "isotope": "201Hg", "quadrupole_coupling_size_MHz": 20.3, "highest_NQR_line_MHz": 10.1}, "U": {"Vzz_1e21_V_per_m2": null}, "Cl": {"Vzz_1e21_V_per_m2": 4.66, "asymmetry": 0.18, "isotope": "35Cl", "quadrupole_coupling_size_MHz": 9.21, "highest_NQR_line_MHz": 4.63}}}, "ground_state": {"method": "r²SCAN+rVV10", "program": "dft", "energy_above_hull_meV_per_atom": 144, "magnetic_order": "antiferromagnetic", "kind_of_order_is_decided_in_this_method": false}, "notes_on_the_results": {"notes": ["In 10²¹ V/m², Vzz comes out as −11.6 (asymmetry 0.00) at U. That isn't given as a value, since the f shell may be partly filled, and this calculation can't be relied on for which of its orbitals are filled.", "The remaining notes are on the crystal's structure and ground state.", "The crystal's strongest bonds, judged by their lengths, formed chains before its relaxation, and now form a three-dimensional network.", "The magnetic order is undecided, since the lowest states are too close to rank with confidence.", "The gap depends on the order: in r²SCAN+rVV10 and on the same k-points, another state, with a net moment of 1.0 μB per formula unit, has a gap that is 0.06 eV narrower."]}, "run_times": {"this_property": ["r²SCAN+rVV10 single point with electric field gradients (20 atoms, 72 k-points, spin-polarised): 91 s on 16 vCPUs (Intel Xeon)."]}}